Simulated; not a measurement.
{"formula": "BaCu2SnSe4", "space_group": "Ama2", "property": "surface energy and band edges", "of": {"face": "(0 1 0)", "terminations": ["Se, with 2 Ba at 0.70 Å beneath it as cut", "Se, with Sn at 0.44 Å beneath it as cut"]}, "method": {"name": "r²SCAN+rVV10 on a slab, with HSE06 for the band edges that are marked so", "program": "dft", "known_error": "In our tests on ten faces, ionisation energies were on average 0.4 eV off in HSE06 and 0.8 in r²SCAN, and up to 1.1 and 1.7 too low (MgO), and seven faces' affinities 0.3 and 0.4 eV off on average, and up to 0.9 and 1.2; the surface energy is untested."}, "notes": ["The band edges are the crystal's own, and leave out the face's states in the gap, which either side may hold.", "The cut breaks 8.1 Ba–Se (3.32 to 3.40 Å), 2.7 Cu–Se (2.44 Å) and 1.3 Sn–Se (2.58 Å) bonds per nm², for the two new faces together.", "The slab's two sides differ, so its energy and stress are their means, and any pair of numbers is in the order of the terminations.", "The slab is bare and stoichiometric. A learned potential (PET-OMat) chose its cut and starting positions, from which r²SCAN+rVV10 relaxed it, with its middle held. A reconstruction may have been missed.", "The values leave out spin–orbit coupling.", "The remaining notes are on the crystal's structure and ground state.", "r²SCAN+rVV10 puts Cu's and Ag's filled d levels too high, so such a compound's gap is typically 0.6 to 1.1 eV too narrow, and can close."], "caution": "Some of these results are doubtful; see the notes after them.", "values": {"mean_surface_energy_J_per_m2": 0.59, "ionisation_energy_eV": [3.56, 5.3], "electron_affinity_eV": [2.78, 4.52], "ionisation_energy_hse06_eV": [4.09, 5.83], "electron_affinity_hse06_eV": [2.52, 4.26], "filled_surface_states_above_valence_top_eV": 0.24, "mean_tensile_surface_stress_averaged_over_directions_N_per_m": 0.3, "outer_atoms_move_out_from_slab_middle_A": [{"Se": -0.01}, {"Se": 0.11}]}, "structure": {"cell": {"a": 11.031, "b": 11.232, "c": 6.745}, "sites": [["Ba", "4a", 0, 0, 0], ["Cu", "8c", 0.1297, 0.2201, 0.404], ["Sn", "4b", 0.25, 0.3514, 0.9044], ["Se", "4b", 0.25, 0.062, 0.253], ["Se", "4b", 0.25, 0.3901, 0.2763], ["Se", "8c", 0.0693, 0.2443, 0.7461]], "relaxed_in": "r²SCAN+rVV10", "starting_structure": "a measured one from the Crystallography Open Database", "slab": {"atoms": 48, "thickness_A": 16.8, "surface_cell": {"a": 6.74, "b": 11.03, "gamma": 90.0}}}, "ground_state": {"method": "r²SCAN+rVV10", "program": "dft", "energy_above_hull_meV_per_atom": 4, "magnetic_order": "none"}, "notes_on_the_results": {"notes": ["Another cut of this face, which the learned potential puts about as low or lower, wasn't calculated to the end or failed a check."]}, "run_times": {"this_property": ["The learned potential PET-OMat, first guess at the structure, which DFT may not use (16 atoms): 11 s on 4 vCPUs (AMD EPYC).", "The learned potential PET-OMat, screening and relaxations of candidate slabs, 3 runs (at most 128 atoms): from 50 s (1 face) to 5.8 min (13 faces) on 16 vCPUs (Intel Xeon), summing to 7.9 min.", "r²SCAN+rVV10 single point, 22 runs: from 20 s (32 atoms, 6 k-points, cell with vacuum) to 5.2 min (96 atoms, 25 k-points, cell with vacuum) on 16 vCPUs (AMD EPYC), summing to 30 min.", "r²SCAN+rVV10 single point, 2 runs (16 atoms, 90 k-points): 59 to 63 s each on 4 vCPUs (AMD EPYC).", "r²SCAN+rVV10 relaxation in a fixed cell, 7 runs (cell with vacuum): from 31 s (32 atoms, 8 k-points, 5 steps) to 3.7 min (64 atoms, 8 k-points, 7 steps) on 16 vCPUs (AMD EPYC), summing to 10 min.", "HSE06 single point with band energies (16 atoms, 48 k-points, bands at 2 k-points): 2.1 min on 16 vCPUs (Intel Xeon).", "r²SCAN+rVV10 single point with band energies, 2 runs (16 atoms, bands at 1 k-point): 25 s (48 k-points) and 37 s (63 k-points) on 4 vCPUs (AMD EPYC).", "r²SCAN+rVV10 single point with band energies, 2 runs (15 k-points, bands at 14 k-points, cell with vacuum): 99 s (48 atoms) and 3.3 min (64 atoms) on 16 vCPUs (AMD EPYC).", "HSE06 single point, 3 runs (32 atoms, cell with vacuum): from 2.2 min (6 k-points) to 3.0 min (8 k-points) on 16 vCPUs (AMD EPYC), summing to 7.5 min.", "Together these used 17 vCPU-hours.", "These runs were for 5 cuts of its faces together."]}}